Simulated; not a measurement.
{"formula": "KPuBr6", "space_group": "R-3", "property": "Bader charges", "method": {"name": "r²SCAN+U (U = 1 eV on Pu), with Bader's analysis of the density", "program": "our DFT code", "known_error": "In our tests on over 100 crystals, our DFT code's and VASP's mean charges of an element differed by 0.01 e in the median, and by about 0.3 e at most, in perchlorates, where our DFT code's match a calculation with all the electrons."}, "notes": ["A Bader charge is not an oxidation state: in a salt it's usually smaller, and in an alloy it also counts how the atoms share the space.", "Our own script averages the atoms' charges, and gives any maximum of the density on a bond between two like atoms of a non-metal or metalloid to those atoms.", "The values leave out spin–orbit coupling.", "The remaining notes are on the crystal's structure and ground state.", "r²SCAN+U can choose the wrong magnetic order, or give one to a crystal that really has none."], "caution": "The crystal's structure or ground state is in some doubt; see the notes after the results.", "structure": {"cell": {"a": 7.232, "c": 20.063}, "sites": [["K", "3a", 0, 0, 0], ["Pu", "3b", 0, 0, 0.5], ["Br", "18f", 0.0046, 0.393, 0.0896]], "relaxed_in": "r²SCAN+U (U = 1 eV on Pu)", "starting_structure": "a calculated one from the Alexandria database"}, "values": {"mean_charges_e": {"K": 0.88, "Pu": 2.07, "Br": -0.49}, "mean_basin_volumes_Å3": {"K": 23.8, "Pu": 18.2, "Br": 42.2}}, "ground_state": {"method": "r²SCAN+U", "program": "our DFT code", "energy_above_hull_meV_per_atom": 107, "magnetic_order": "antiferromagnetic"}, "notes_on_the_results": {"notes": ["The basins leave out 3% of the cell, where the density is under 0.001 electrons per bohr³.", "The remaining notes are on the crystal's structure and ground state.", "The ground state's moments on plutonium are the spins alone, without the orbital moments that spin–orbit coupling brings. The real moments on plutonium, and their order, may be quite different, or they may vanish."]}, "run_times": {"this_property": ["Our DFT code, r²SCAN+U single point with Bader charges (16 atoms, 100 k-points, spin-polarised): 73 s on 16 vCPUs (Intel Xeon)."]}}